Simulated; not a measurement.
{"formula": "NdPtGe2", "space_group": "Immm", "property": "electron–phonon coupling and superconductivity", "method": {"name": "An attempt at harmonic phonons and their coupling to the electrons by linear response in r²SCAN, without spin–orbit coupling, and then at the isotropic Eliashberg equations, with an assumed μ* of 0.13, the conventional value (arXiv:cond-mat/9604124), which we take at the phonons' root mean square energy", "program": "our DFT code", "known_error": "In our tests, several metals that have been made had an imaginary phonon in PBEsol, and of the 48 that didn't, three had one in r²SCAN."}, "notes": ["Our DFT code relaxed the crystal again in r²SCAN, where its volume is the same. Linear response gave its harmonic phonons and their coupling to the electrons, on a mesh that stands for a supercell 17 Å wide. The electrons' smearing of 0.4 eV, with which the phonons were calculated, can hide a weak charge-density wave. For the sums over the Fermi surface, the phonons and their coupling were interpolated onto a much denser mesh.", "The 4f moments of Nd, which would break the pairs and could remove any transition, are left out. Spin–orbit coupling is left out, which may matter with Pt.", "The remaining notes are on the crystal's structure and ground state.", "Nd is calculated as trivalent, with its 4f electrons held in the core, so their moment and levels are left out. Its PAW file is pslibrary's, regenerated with an added f projector that was set by agreement with VASP.", "The ground state's values with spin–orbit coupling are our DFT code's without it, plus the changes that VASP finds in r²SCAN, since our DFT code can't add it with our PAW files that hold 4f electrons in the core."], "caution": "Some of these results are doubtful; see the notes after them.", "values": {"electron_phonon_coupling_lambda": null, "superconducting_temperature_without_4f_moments_K": null}, "structure": {"cell": {"a": 4.432, "b": 8.806, "c": 16.556}, "sites": [["Nd", "4g", 0, 0.2422, 0], ["Nd", "4i", 0, 0, 0.2025], ["Pt", "8l", 0, 0.2461, 0.3505], ["Ge", "4i", 0, 0, 0.4264], ["Ge", "4j", 0.5, 0, 0.0742], ["Ge", "8l", 0, 0.3493, 0.1989]], "relaxed_in": "r²SCAN", "starting_structure": "a calculated one from the Materials Project"}, "ground_state": {"method": "r²SCAN", "program": "our DFT code", "energy_above_hull_meV_per_atom": 0, "magnetic_order_without_4f_moments": "none"}, "notes_on_the_results": {"notes": ["No value is given. Its softest phonons depend too much on how they are interpolated, as they do in a crystal that is nearly unstable, or on a mesh that is too coarse. There were 2 runs, in which the phonons' mesh, the k-points and the Fermi surface's mesh stood for supercells of the following widths. At 13, 40 and 80 Å, the softest phonons depended much on their interpolation, and λ was 1.50. At 17, 33 and 99 Å, the softest phonons depended much on their interpolation, and λ was 1.22. No larger mesh was tried, by our limits on a calculation's memory and time.", "The run's numbers follow all the same. They may be far off.", "Coupling: λ = 1.22, with 0.31 states per eV per atom at r²SCAN's Fermi level. The phonons that couple have a logarithmic mean of 4.7 meV and a root mean square of 9.8 meV, so λ⟨ω²⟩ = 118 meV². That product goes inversely as the mass of the atoms that move, so it weighs light atoms most, and compares the strength of scattering only between crystals of like masses. The highest phonon is 32.2 meV.", "Phonons under 3.9 meV give half of λ. Phonons this soft may be real, or too soft. In our test, r²SCAN gave Cd such phonons, and over twice its measured λ. By wavevector, the 22% of the zone that couples most strongly gives half. The three lowest of the 48 branches give 59%. By the atoms that move, Nd gives 0.18, Pt gives 0.16 and Ge gives 0.88.", "Transition: the isotropic Eliashberg equations give 4.2 K with an assumed repulsion of μ* = 0.13 at the phonons' root mean square energy, 5.1 K with 0.10 and 3.5 K with 0.16. McMillan's formula gives 4.4 K, and Allen and Dynes's 4.8 K.", "The anisotropic equations, which let the gap vary over the Fermi surface as it can in a clean crystal, and follow the density of states away from the Fermi level, give 5.4 K. At a quarter of that temperature, the middle 90% of the states at the Fermi level have gaps of 0.40 to 1.45 meV, a spread of 129% of their mean.", "The coupling makes the electrons 1 + λ = 2.22 times as heavy, and with that their heat capacity over the temperature is γ = 6.41 mJ/(mol K²) per formula unit. The bands alone give a plasma energy of E = 3.4 eV and a Fermi speed of v = 0.55 × 10⁶ m/s, in the mean over directions. Without defects, the London penetration depth is then ħc√(1 + λ)/E = 85 nm. Mitrović's fit gives a superconducting gap of Δ = 0.731 meV for the isotropic transition, and so a coherence length of ħv/(πΔ(1 + λ)) = 70.5 nm.", "With an eighth of the points on the mesh for the Fermi surface, λ comes out 5% lower, and the transition 0.3 K lower. The density of states on the mesh for the Fermi surface is 7% above the converged one, so λ is probably about as much too high. The figure that is given for the states at the Fermi level is the converged one, and not the mesh's. These numbers are from the run at 17, 33 and 99 Å. The phonons were calculated directly at none of the wavevectors that would double the primitive cell, so an instability there could be missed. Correcting the interpolated phonons on a finer mesh of k-points moves λ by an estimated 32%, so it is rougher than usual.", "The remaining notes are on the crystal's structure and ground state.", "Learned potentials relaxed some other structures of this formula and put them higher, and DFT didn't calculate them, so one may still be lower."]}, "run_times": {"this_property": ["Our DFT code, r²SCAN single point (16 atoms, 45 k-points): 25 s on 4 vCPUs (Intel Xeon).", "Our DFT code, r²SCAN single point (16 atoms, 288 k-points): 15 s on 16 vCPUs (Intel Xeon).", "Our DFT code, r²SCAN relaxation (16 atoms, 135 k-points, 2 steps): 15 s on 16 vCPUs (Intel Xeon).", "Our DFT code, r²SCAN DFPT electron–phonon coupling with its ground state, Boltzmann resistivity and Eliashberg equations, 2 runs (16 atoms): 99 min (120 k-points, 15-point q-mesh, 3,240-point fine k- and q-mesh) and 1.7 h (243 k-points, 9-point q-mesh, 1,944-point fine k- and q-mesh) on 60 vCPUs (Intel Xeon).", "Together these used 204 vCPU-hours."]}}